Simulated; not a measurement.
{"formula": "LaIr2Si", "space_group": "Cmcm", "property": "Bader charges", "method": {"name": "r²SCAN, with Bader's analysis of the density", "program": "our DFT code", "known_error": "In our tests on over 100 crystals, our DFT code's and VASP's mean charges of an element differed by 0.01 e in the median, and by about 0.3 e at most, in perchlorates, where our DFT code's match a calculation with all the electrons."}, "notes": ["Sites are numbered by element in the order of the structure's list, and are given only where an element's atoms differ by 0.05 e or more.", "A Bader charge is not an oxidation state: in a salt it's usually smaller, and in an alloy it also counts how the atoms share the space.", "Our own script averages the atoms' charges, and gives any maximum of the density on a bond between two like atoms of a non-metal or metalloid to those atoms.", "Electrons between the atoms, as in an electride, count as an atom's unless the density has a maximum there.", "The values leave out spin–orbit coupling."], "values": {"mean_charges_e": {"La": 1.63, "Ir": -1.4, "Si": 1.17}, "charges_of_unlike_sites_e": {"Ir1": -1.35, "Ir2": -1.45}, "mean_basin_volumes_Å3": {"La": 19.6, "Ir": 23.1, "Si": 10.2}}, "structure": {"cell": {"a": 4.16, "b": 17.747, "c": 4.115}, "sites": [["La", "4c", 0, 0.0991, 0.25], ["Ir", "4c", 0, 0.4553, 0.25], ["Ir", "4c", 0, 0.7508, 0.25], ["Si", "4c", 0, 0.3207, 0.25]], "relaxed_in": "r²SCAN", "starting_structure": "a calculated one from the Open Quantum Materials Database"}, "ground_state": {"method": "r²SCAN", "program": "our DFT code", "energy_above_hull_meV_per_atom": 0, "magnetic_order": "none"}, "run_times": {"this_property": ["Our DFT code, r²SCAN single point with Bader charges (8 atoms, 576 k-points): 42 s on 4 vCPUs (AMD EPYC)."]}}